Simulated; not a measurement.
{"title": "Ge dissolved in Ta₂N", "series": ["Ge in conducting nitrides, between the sites", "Ge in conducting nitrides, on a metal's site", "Ge in conducting nitrides, on a non-metal's site", "Guests in Ta₂N, between the sites", "Guests in Ta₂N, on the N site", "Guests in Ta₂N, on the Ta site"], "method": "Plane-wave PAW DFT in our DFT code, in a neutral periodic cell of the ideal crystal, of fixed size, at 0 K, with no zero-point energy or spin–orbit coupling. The learned potentials PET-MAD-S 1.6 and PET-OMat-S 1.0 proposed starting structures, and give none of the values. r²SCAN relaxed them with quicker settings: a 2×2×2 k-mesh, a smearing of 0.2 eV, coarser grids, larger cores for a host's late metals, and plane waves that fade out around 390 eV. r²SCAN's energies are single points at those structures, on a 6×6×6 mesh (interpolated from a coarser one) with that cutoff at 510 eV and a search for lower electronic and magnetic states, and are extrapolated from a smearing of 0.1 eV to none. PBEsol, RPBE and optB86b-vdW gave single points on the coarse mesh, with spin only where r²SCAN has moments and with those structures stretched to each one's own lattice, and take r²SCAN's correction for the mesh. Tantalum has 13 valence electrons.", "definitions": "A solution energy is that of putting one guest atom in the crystal, and is positive where that costs energy. The guest comes from diamond-cubic Ge. A removed host atom goes to a reservoir at either of two limits. Each is where the host meets that pure element (body-centred cubic Ta; N₂ gas) or, if that comes first, where the other element's vacancies cost nothing. Each method has its own limits, which are named as in r²SCAN. These are outer bounds, which ignore antisites, the host's other compounds and any that the guest would form. A relaxation volume is by how much the defect would swell the crystal at a fixed shape (which the bulk modulus also assumes), from the cell's pressure. The strain energy is roughly what that swelling would take off the solution energy, and hasn't been taken off. A route's highest saddle includes the making of any vacancy, and so is its activation energy in equilibrium, along its easiest direction. Routes and sites that aren't listed aren't compared, and may be lower.", "known_errors": "These solution energies haven't been checked against measurements. Interstitials' barriers in compounds haven't been checked against measurements. In compounds, activation energies were on average 51% off the measured ones, and 9 of 10 were too high. That misses our mark for the values. In tests, a final mesh 1.6 times as dense moved 9 solution energies by 0.03 eV on average (0.9% of their size, and 0.06 eV at most). Cells of twice the size moved 15 solution energies by 0.05 eV on average (1.4% of their size, and 0.19 eV at most). VASP in our DFT code's place moved 9 solution energies by 0.01 eV on average (0.3% of their size, and 0.03 eV at most).", "doubts": ["Some of these results are doubtful; see the notes after them."], "host": {"name": "Ta₂N", "structure": "ε-Fe₂N type, a hexagonal metal with half its octahedral holes filled", "space_group": "P-31m (162)", "r²SCAN lattice constants, Å": [5.29, 5.29, 4.931], "r²SCAN bulk modulus, GPa": 298, "supercell": "108 sites, at least 11.67 Å from their images", "formation energy, eV per atom": {"r²SCAN": -1.03, "PBEsol": -1.06, "RPBE": -0.78, "optB86b-vdW": -1.03}, "r²SCAN mean Bader charges, e": {"Ta": 0.93, "N": -1.86}, "r²SCAN chemical potentials, in eV from the pure elements'": {"Ta-rich": {"Ta": 0.0, "N": -3.09}, "N-rich": {"Ta": -1.54, "N": 0.0}}}, "sites": {"on the Ta site": {"solution energy, eV": {"against pure Ta": {"r²SCAN": 3.5, "PBEsol": 3.17, "RPBE": 3.11, "optB86b-vdW": 3.2}, "Ta-rich": {"r²SCAN": 3.5, "PBEsol": 3.17, "RPBE": 3.11, "optB86b-vdW": 3.2}, "N-rich": {"r²SCAN": 1.96, "PBEsol": 1.58, "RPBE": 1.94, "optB86b-vdW": 1.65}}, "agreement": "r²SCAN, PBEsol, RPBE and optB86b-vdW put its value against pure Ta from 3.11 to 3.50 eV, a spread of 11% of r²SCAN's value.", "in r²SCAN": {"guest's nearest atoms' distances, Å": {"N": [2.25, 2.45, 2.45], "Ta": [2.77, 2.85, 2.85]}, "guest's Bader charge, e": -0.21, "guest's Bader volume, Å³": 16.5, "guest's moment, μB": 0.0, "relaxation volume, Å³": 1.2, "those distances in the perfect crystal, Å": {"N": [2.14, 2.16, 2.16]}, "guest's distance from the site, Å": 0.23, "largest move of a host atom, Å": 0.21, "strain energy of the fixed cell, eV": 0.0, "atoms around the guest (x y z from it, Å)": "N 1.95 0.00 1.13; N -0.91 -1.65 -1.56; N -0.91 1.65 -1.56; Ta -1.70 0.00 2.18; Ta 0.94 -1.53 2.21; Ta 0.94 1.53 2.21; Ta -2.58 -1.53 -0.26; Ta -2.58 1.54 -0.26; Ta 2.65 -1.50 -0.20; Ta 2.65 1.50 -0.20; Ta 0.02 -3.05 -0.23; Ta 0.02 3.06 -0.23; Ta -1.75 0.00 -2.67; Ta 0.86 -1.52 -2.71; Ta 0.86 1.52 -2.71"}}, "on the N site": {"solution energy, eV": {"against pure N": {"r²SCAN": 6.13, "PBEsol": 6.26, "RPBE": 5.47, "optB86b-vdW": 6.19}, "Ta-rich": {"r²SCAN": 3.05, "PBEsol": 3.08, "RPBE": 3.12, "optB86b-vdW": 3.09}, "N-rich": {"r²SCAN": 6.13, "PBEsol": 6.26, "RPBE": 5.47, "optB86b-vdW": 6.19}}, "agreement": "r²SCAN, PBEsol, RPBE and optB86b-vdW put its value against pure N from 5.47 to 6.26 eV, a spread of 13% of r²SCAN's value.", "in r²SCAN": {"guest's nearest atoms' distances, Å": {"Ta": [2.4, 2.4, 2.4, 2.4, 2.4, 2.4]}, "guest's Bader charge, e": -1.44, "guest's Bader volume, Å³": 17.0, "guest's moment, μB": 0.0, "relaxation volume, Å³": 16.4, "those distances in the perfect crystal, Å": {"Ta": [2.16, 2.16, 2.16, 2.16, 2.16, 2.16]}, "guest's distance from the site, Å": 0.0, "largest move of a host atom, Å": 0.27, "strain energy of the fixed cell, eV": 0.17, "atoms around the guest (x y z from it, Å)": "Ta 1.94 -0.14 -1.39; Ta -0.85 1.75 -1.39; Ta -1.94 -0.14 1.40; Ta -1.09 -1.61 -1.40; Ta 0.85 1.75 1.39; Ta 1.09 -1.61 1.40; N -2.70 -1.56 0.00; N 2.70 -1.56 0.00; N 0.00 3.12 0.00", "each Wyckoff site's energy over the lowest, with the quicker settings, eV": [["1a", 1.09], ["2d", 0.0]]}}, "added, as an interstitial": {"solution energy, eV": {"r²SCAN": 5.3, "PBEsol": 5.2, "RPBE": 5.27, "optB86b-vdW": 5.14}, "agreement": "r²SCAN, PBEsol, RPBE and optB86b-vdW put it from 5.14 to 5.30 eV, a spread of 3% of r²SCAN's value.", "in r²SCAN": {"form": "The guest is on a site of N, 0.22 Å from its centre. An atom of N (2.7 Å from the guest) lies off the sites, 2.15 Å from an atom of Ta.", "guest's nearest atoms' distances, Å": {"Ta": [2.37, 2.37, 2.37, 2.43, 2.43, 2.43], "N": [2.71]}, "guest's Bader charge, e": -1.3, "guest's Bader volume, Å³": 16.4, "guest's moment, μB": 0.0, "relaxation volume, Å³": 19.2, "atoms around the guest (x y z from it, Å)": "Ta 2.01 -0.18 -1.24; Ta -1.17 -1.65 -1.24; Ta -0.85 1.83 -1.24; Ta 1.03 -1.56 1.55; Ta -1.87 -0.11 1.55; Ta 0.84 1.67 1.55; N 0.00 0.00 2.71; N 2.70 -1.57 0.23; N -2.71 -1.55 0.23; N 0.02 3.12 0.23", "strain energy of the fixed cell, eV": 0.24}}}, "compared": {"Ta-rich": {"lowest of these sites": {"r²SCAN": "N site", "PBEsol": "N site", "RPBE": "Ta site", "optB86b-vdW": "N site"}, "each route's highest saddle over the guest on its lowest site, eV": {"as an interstitial": {"r²SCAN": 4.1, "PBEsol": 3.87, "RPBE": 3.83, "optB86b-vdW": 3.71}, "by Ta vacancies": {"r²SCAN": 5.51, "PBEsol": 5.45, "RPBE": 4.66, "optB86b-vdW": 5.27}}, "lowest of these routes": {"r²SCAN": "as an interstitial", "PBEsol": "as an interstitial", "RPBE": "as an interstitial", "optB86b-vdW": "as an interstitial"}}, "N-rich": {"lowest of these sites": {"r²SCAN": "Ta site", "PBEsol": "Ta site", "RPBE": "Ta site", "optB86b-vdW": "Ta site"}, "each route's highest saddle over the guest on its lowest site, or in a pair with a vacancy where that lies lower, eV": {"as an interstitial": {"r²SCAN": 5.35, "PBEsol": 5.37, "RPBE": 5.0, "optB86b-vdW": 5.15}, "by Ta vacancies": {"r²SCAN": 3.68, "PBEsol": 3.78, "RPBE": 3.49, "optB86b-vdW": 3.62}}, "such a pair's depth under the lowest site, with its vacancy paid for and with no clusters, eV": {"on Ta sites": {"r²SCAN": 0.16, "PBEsol": -0.2, "RPBE": -0.01, "optB86b-vdW": -0.04}}, "lowest of these routes": {"r²SCAN": "by Ta vacancies", "PBEsol": "by Ta vacancies", "RPBE": "by Ta vacancies", "optB86b-vdW": "by Ta vacancies"}}}, "notes_on_the_results": {"doubts": ["With the quicker settings r²SCAN also found a structure 0.25 eV under the lowest interstitial, in which the defect has come apart or disordered the host. It isn't counted.", "The route as an interstitial has doubts, which its own record lists.", "The route by Ta vacancies has doubts, which its own record lists."]}, "run_times": ["r²SCAN relaxation of the perfect supercell, in our DFT code (108 atoms): 62 s on 16 vCPUs (AMD EPYC).", "r²SCAN single points at the full cutoff, on the fine mesh with a search for lower electronic states, and on the coarse mesh, in our DFT code, 9 runs (108 to 109 atoms): 351 to 1,009 s each on 32 vCPUs (AMD EPYC, Intel Xeon).", "single points in PBEsol, RPBE, optB86b-vdW, in our DFT code, 4 runs (108 to 109 atoms): 112 to 2,481 s each on 8 vCPUs (AMD EPYC, Intel Xeon).", "relaxations of a reference crystal or molecule in each functional, in our DFT code, 8 runs (1 to 9 atoms): 5 to 60 s each on 8 vCPUs (AMD EPYC).", "a search for single sites' forms with the learned potential PET-OMat-S 1.0, which only proposes structures, 2 runs (108 atoms): 106 to 228 s each on 4 vCPUs (AMD EPYC).", "r²SCAN relaxations of one site, in our DFT code, 2 runs (108 atoms): 262 to 308 s each on 8 vCPUs (Intel Xeon).", "a search for forms and paths with the learned potential PET-OMat-S 1.0, which only proposes structures, 2 runs (109 atoms): 1,183 to 1,597 s each on 8 vCPUs (Intel Xeon).", "a stretch of the search for the lowest path, which is many r²SCAN relaxations and elastic bands, in our DFT code, 3 runs (109 atoms): 147 to 3,114 s each on 16 vCPUs (AMD EPYC, Intel Xeon)."]}